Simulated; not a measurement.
{"formula": "Nd2SiO5", "space_group": "P2_1/c", "property": "Bader charges", "method": {"name": "r²SCAN, with Bader's analysis of the density", "program": "our DFT code", "known_error": "In our tests on ten compounds of lanthanides with 4f in the core, our DFT code's charge on the lanthanide was 0.03 to 0.08 e higher than VASP's, and no other element's differed by more."}, "notes": ["Sites are numbered by element in the order of the structure's list, and are given only where an element's atoms differ by 0.05 e or more.", "A Bader charge is not an oxidation state: in a salt it's usually smaller, and in an alloy it also counts how the atoms share the space.", "Our own script averages the atoms' charges, and gives any maximum of the density on a bond between two like atoms of a non-metal or metalloid to those atoms.", "The remaining notes are on the crystal's structure and ground state.", "Nd is calculated as trivalent, with its 4f electrons held in the core, so their moment and levels are left out. Its PAW file is pslibrary's, regenerated with an added f projector that was set by agreement with VASP.", "The gap in r²SCAN is usually too narrow, but the 4f levels that are left out, above all Pr's and Tb's, can really lie inside a wide gap, and make the real one narrower still."], "caution": "The crystal's structure or ground state is in some doubt; see the notes after the results.", "structure": {"cell": {"a": 9.267, "b": 7.298, "c": 6.899, "beta": 108.3}, "sites": [["Nd", "4e", 0.0218, 0.124, 0.2348], ["Nd", "4e", 0.39, 0.1522, 0.0923], ["Si", "4e", 0.2985, 0.5826, 0.0436], ["O", "4e", 0.1169, 0.1231, 0.9536], ["O", "4e", 0.1182, 0.6347, 0.9937], ["O", "4e", 0.2956, 0.0692, 0.3655], ["O", "4e", 0.3653, 0.0389, 0.7512], ["O", "4e", 0.4069, 0.7434, 0.5584]], "relaxed_in": "r²SCAN", "starting_structure": "a calculated one from the Materials Project"}, "values": {"mean_charges_e": {"Nd": 2.25, "Si": 3.3, "O": -1.56}, "charges_of_unlike_sites_e": {"Nd1": 2.22, "Nd2": 2.28, "O1": -1.42, "O2": -1.61, "O3": -1.58, "O4": -1.59, "O5": -1.61}, "mean_basin_volumes_Å3": {"Nd": 16.3, "Si": 2.8, "O": 15.0}}, "ground_state": {"method": "r²SCAN", "program": "our DFT code", "energy_above_hull_meV_per_atom": 0, "magnetic_order_without_4f_moments": "none"}, "notes_on_the_results": {"notes": ["The remaining notes are on the crystal's structure and ground state.", "Learned potentials relaxed some other structures of this formula and put them higher, and DFT didn't calculate them, so one may still be lower."]}, "run_times": {"this_property": ["Our DFT code, r²SCAN single point with Bader charges (32 atoms, 90 k-points): 36 s on 16 vCPUs (AMD EPYC)."]}}